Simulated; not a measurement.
{"formula": "BaSn2Te3", "space_group": "C2/c", "property": "band gap", "method": {"name": "HSE06, without phonons or spin–orbit coupling, but for the values that name the coupling", "program": "dft", "known_error": "In our tests on 150 semiconductors to which it gave 1 to 4 eV, HSE06 missed the measured gap by 0.3 eV on average, and was up to about 1 eV too narrow in ionic ones."}, "notes": ["HSE06's band edges were sought on its k-mesh, at points where the ground state's bands lie at or near their edges, and where its own levels pointed to a narrower gap. So a place that symmetry doesn't fix is usually taken from those bands, and is only rough.", "The change that spin–orbit coupling makes to the gap is from HSE06 made self-consistent with it.", "In our tests on 16 gaps under 4 eV, HSE06 with the coupling was 0.2 eV narrower than measured on average, and it can be 1 eV narrower in an ionic crystal.", "Coordinates of k are in the reciprocal axes of the conventional cell."], "structure": {"cell": {"a": 14.81, "b": 6.715, "c": 9.277, "beta": 108.31}, "sites": [["Ba", "4e", 0, 0.0005, 0.25], ["Sn", "8f", 0.1631, 0.4735, 0.5821], ["Te", "4e", 0, 0.5001, 0.25], ["Te", "8f", 0.1809, 0.0252, 0.592]], "relaxed_in": "r²SCAN+rVV10", "starting_structure": "a calculated one from the Alexandria database"}, "values": {"band_gap_eV": 1.26, "gap_type": "indirect, but nearly direct", "valence_top_at": "near k = (0, 0.57, 0)", "conduction_bottom_at": "near k = (0.03, 0.55, 0.02)", "least_direct_gap_eV": 1.27, "least_direct_gap_at": "near k = (0, 0.55, 0)", "band_gap_with_spin_orbit_eV": 1.13, "gap_type_with_spin_orbit": "direct, or nearly so", "least_direct_gap_with_spin_orbit_eV": 1.13}, "ground_state": {"method": "r²SCAN+rVV10", "program": "dft", "energy_above_hull_meV_per_atom": 62, "band_gap_eV": 1.02, "band_gap_with_spin_orbit_eV": 0.91, "magnetic_order": "none"}, "notes_on_the_results": {"notes": ["At their nearest, the two edges' k-points lie 0.03 Å⁻¹ apart."]}, "run_times": {"this_property": ["HSE06 single point with band energies, 2 runs (12 atoms): 32 s (36 k-points, bands at 6 k-points) and 33 s (12 k-points, bands at 3 k-points) on 16 vCPUs (Intel Xeon).", "HSE06+SOC single point with band energies (12 atoms, 12 k-points, bands at 3 k-points): 2.1 min on 32 vCPUs (Intel Xeon).", "Together these used 86 vCPU-minutes."]}}